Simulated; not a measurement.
{"formula": "YAgAs2", "space_group": "P4/nmm", "property": "optical response and colour of a metal", "method": {"name": "r²SCAN", "program": "dft", "known_error": "In our tests on 21 metals, its reflectance near 633 nm missed the measured one by 4 percentage points in the median, but by 19 to 28 in copper, TiN and AuAl₂, and in an earlier test by 38 in VN."}, "notes": ["The spectrum is that of independent particles, without local fields or spin–orbit coupling. The free electrons' damping isn't calculated, but taken as 0.1 eV. The transitions between bands are smeared by 0.1 eV, and their lifetimes, which would smooth peaks and dips, are left out.", "A reflectance is a flat surface's at normal incidence, and the colour is that of its mirror reflection in daylight. They and ε are means over polarisations. The film is free-standing and has that mean ε, and the sunlight is AM1.5G. The sphere is far smaller than the wavelength, and a value for a range is a mean over photon energy. The dip is the lowest clear local minimum from 390 to 750 nm, and its place is only rough.", "r²SCAN puts the filled d bands of Ag too high, so any transitions from them begin too low, in a true metal by some tenths of an eV.", "The lowest plasmon is taken as the first energy at which ε₁ rises through zero with an ε₂ under 2, or under 5 if that zero is sharp. The strongest peak of energy loss can lie far higher. Over 8 eV ε₁ often grazes zero, so the plasmon can be many eV wide, and another zero could have counted. Its energy hasn't been tested against measurement."], "structure": {"origin_choice": 2, "cell": {"a": 3.953, "c": 10.501}, "sites": [["Y", "2c", 0.25, 0.25, 0.2764], ["Ag", "2a", 0.75, 0.25, 0], ["As", "2b", 0.75, 0.25, 0.5], ["As", "2c", 0.25, 0.25, 0.815]], "relaxed_in": "r²SCAN", "starting_structure": "a calculated one from the Open Quantum Materials Database"}, "values": {"unscreened_plasma_energy_of_free_electrons_eV": 4.96, "least_unscreened_plasma_energy_over_polarisations_eV": 1.14, "polarisation_of_plasmon_and_onset": "across c", "lowest_plasmon_eV": 15.12, "interband_onset_eV": null, "reflectance_percent": {"450 nm": 41, "550 nm": 46, "633 nm": 48, "650 nm": 48}, "permittivity_at_633_nm": {"ε1": 4.5, "ε2": 13}, "dip_in_reflectance": {"wavelength_nm": 400, "reflectance_percent": 37}, "interband_ε2": {"0.5 eV": 28, "0.75 eV": 15, "1 eV": 12, "1.25 eV": 11, "1.5 eV": 8.8, "2 eV": 13, "3 eV": 10, "5 eV": 8.0}, "colour_CIELAB": {"L*": 73, "a*": 1, "b*": 6, "C*": 6}, "sunlight_absorbed_by_an_opaque_piece_percent": 46, "daylight_through_a_10_nm_film_percent": 34, "width_of_hyperbolic_range_eV": 1.05, "absorption_of_a_small_sphere_in_water_um2_per_um3": {"400 to 700 nm": 18, "700 to 1350 nm": 6.9}, "mean_interband_ε2_from_800_to_2500_nm": 14}, "ground_state": {"method": "r²SCAN", "program": "dft", "energy_above_hull_meV_per_atom": 49, "magnetic_order": "none"}, "notes_on_the_results": {"notes": ["The free electrons' plasma energy is 4.96 eV (6.0 across c and 1.1 along c). The plasmon is given for light polarised across c, where the crystal conducts best. That polarisation's ε₁ first rises through zero at 2.39 eV, but with an ε₂ of 8.5 that is too damped to count as a plasmon. The lowest zero that is sharp, or has little loss, is the plasmon at 15.12 eV.", "Up to 8 eV, the mean ε₂ of the transitions between bands has local peaks of 13 at 2.6 eV and 13 at 4.2 eV. For light polarised across c, the ε₂ of the transitions between bands is already over 1 at 0.3 eV, the lowest energy that is looked at, so no onset is given. A clear window, in which it stays under 1 just above the plasmon, is looked for only where the plasmon lies under 5 eV.", "At 633 nm, by axis, ε is −1.9 + 12i across c and 18 + 15i along c. Depending on the polarisation, it reflects 49% across c and 46% along c, a contrast of 3 points.", "The absorption of a small sphere of it in water has no strong, clear peak between 0.5 and 5 eV, but rises to 61 μm² per μm³ by 5 eV. The sphere's plasmon needs ε₁ near −3.5 and a small ε₂.", "From 0.38 eV to 1.43 eV the crystal is hyperbolic: ε₁ is negative for one polarisation and positive for another, and in both larger in size than ε₂. The loss matters least at 0.76 eV, where ε is −60 + 26i across c and 20 + 8.3i along c. Its lower end is set by the positive ε₁, and just beyond it ε is 10 + 11i along c. Its upper end is set by the negative ε₁, and just beyond it ε is −9.8 + 10i across c."]}, "run_times": {"this_property": ["r²SCAN single point with independent-particle optics (8 atoms, 384 k-points, 192-point k-mesh for the optics, 120 bands, k·p interpolation between the k-points): 56 s on 4 vCPUs (AMD EPYC)."]}}